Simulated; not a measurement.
{"formula": "RbK2CdF5", "space_group": "Immm", "property": "spin–orbit splittings at the band edges", "method": {"name": "r²SCAN with spin–orbit coupling", "program": "dft", "known_error": "In our tests on 11 semiconductors with no atom heavier than tellurium, r²SCAN's split-off energies were typically 5% under the measured ones (in Carrier and Wei, arXiv:cond-mat/0403409), while its gaps are usually too narrow, and its spin splittings have had only one test against measurement (Sakano et al., arXiv:1205.3005)."}, "notes": ["The bands, and so the gap, were made self-consistent with spin–orbit coupling, with no atom moved.", "The crystal has an inversion, which with time reversal keeps every level twofold, so no band's spins are split.", "Coordinates of k are in the reciprocal axes of the conventional cell.", "The remaining notes are on the crystal's structure and ground state.", "The gap of a halide in r²SCAN is typically 25 to 35% too narrow, by our tests."], "values": {"r²SCAN_gap_without_the_coupling_eV": 4.95, "r²SCAN_gap_with_the_coupling_eV": 4.94, "valence_top_at": "near k = (0.5, 0.5, 0.33)", "conduction_bottom_at": "Γ", "valence_spin_splitting_meV": 0, "valence_spin_splitting_coefficient_α_eV_Å": 0, "conduction_spin_splitting_meV": 0, "conduction_spin_splitting_coefficient_α_eV_Å": 0}, "structure": {"cell": {"a": 4.318, "b": 6.257, "c": 12.578}, "sites": [["Rb", "2a", 0, 0, 0], ["K", "4j", 0.5, 0, 0.2882], ["Cd", "2c", 0.5, 0.5, 0], ["F", "2d", 0.5, 0, 0.5], ["F", "8l", 0, 0.2421, 0.3701]], "relaxed_in": "r²SCAN", "starting_structure": "a calculated one from the Alexandria database"}, "ground_state": {"method": "r²SCAN", "program": "dft", "energy_above_hull_meV_per_atom": 21, "magnetic_order": "none"}, "notes_on_the_results": {"notes": ["Without the coupling, neither edge is a threefold level that lies clear of the other bands, so no split-off energy is given."]}, "run_times": {"this_property": ["r²SCAN+SOC single point with band energies (9 atoms, 72 k-points, with a search for the band edges over many further k-points): 6 s on 16 vCPUs (AMD EPYC)."]}}